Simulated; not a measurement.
{"formula": "C2H8Li2N8O8", "space_group": "C2/c", "property": "electric field gradients and quadrupole couplings", "method": {"name": "r²SCAN+rVV10", "program": "dft", "known_error": "In our tests on 74 crystals, 83 quadrupole couplings of various elements lay typically 10% from the measured ones, and within 25% four times in five, though small ones can be far off."}, "notes": ["The gradients are for atoms at rest. Vzz is the tensor's principal value of largest size. A coupling is the size of eQVzz/h, for the isotope's tabulated quadrupole moment Q (Stone, IAEA, INDC(NDS)-0833, 2021). A site's number counts its element's sites in the structure's order.", "Our tests had no ²H, and no ¹⁴N in a molecule. Where water or a CH₃, NH₃ or NH₄ group turns, a measured coupling is an average, and can be far smaller.", "The remaining notes are on the crystal's structure and ground state.", "The gap in r²SCAN+rVV10 is typically 20 to 30% too narrow, by our tests."], "caution": "Some of these results are doubtful; see the notes after them.", "structure": {"cell": {"a": 6.087, "b": 14.626, "c": 11.229, "beta": 101.27}, "sites": [["Li", "8f", 0.0833, 0.0284, 0.1339], ["C", "8f", 0.16, 0.2395, 0.188], ["O", "8f", 0.0934, 0.0892, 0.5404], ["O", "8f", 0.1047, 0.2999, 0.5497], ["O", "8f", 0.1148, 0.4017, 0.8943], ["O", "8f", 0.2241, 0.0097, 0.8147], ["N", "8f", 0.0615, 0.3196, 0.9048], ["N", "8f", 0.0764, 0.1597, 0.216], ["N", "8f", 0.0807, 0.321, 0.2208], ["N", "8f", 0.1672, 0.2483, 0.8711], ["H", "8f", 0.0079, 0.1372, 0.5708], ["H", "8f", 0.1463, 0.4722, 0.6515], ["H", "8f", 0.2186, 0.1215, 0.5169], ["H", "8f", 0.2141, 0.4285, 0.1883]], "relaxed_in": "r²SCAN+rVV10", "starting_structure": "a measured one from the Crystallography Open Database"}, "values": {"sites": {"Li": {"Vzz_1e21_V_per_m2": 0.108, "asymmetry": 0.95, "isotope": "7Li", "quadrupole_coupling_size_MHz": 0.104, "highest_NQR_line_MHz": 0.059}, "C": {"Vzz_1e21_V_per_m2": 1.58, "asymmetry": 0.06}, "O1": {"Vzz_1e21_V_per_m2": -13.6, "asymmetry": 0.84, "isotope": "17O", "quadrupole_coupling_size_MHz": 8.44, "highest_NQR_line_MHz": 2.29}, "O2": {"Vzz_1e21_V_per_m2": 21.6, "asymmetry": 0.82, "isotope": "17O", "quadrupole_coupling_size_MHz": 13.3, "highest_NQR_line_MHz": 3.64}, "O3": {"Vzz_1e21_V_per_m2": 21.7, "asymmetry": 0.84, "isotope": "17O", "quadrupole_coupling_size_MHz": 13.5, "highest_NQR_line_MHz": 3.66}, "O4": {"Vzz_1e21_V_per_m2": -13.5, "asymmetry": 0.8, "isotope": "17O", "quadrupole_coupling_size_MHz": 8.34, "highest_NQR_line_MHz": 2.28}, "N1": {"Vzz_1e21_V_per_m2": 1.48, "asymmetry": 0.77, "Vzz_axis": "towards a neighbouring O", "isotope": "14N", "quadrupole_coupling_size_MHz": 0.731, "highest_NQR_line_MHz": 0.689}, "N2": {"Vzz_1e21_V_per_m2": -10.9, "asymmetry": 0.07, "Vzz_axis": "at 69° to its shortest bond (to N)", "isotope": "14N", "quadrupole_coupling_size_MHz": 5.37, "highest_NQR_line_MHz": 4.13}, "N3": {"Vzz_1e21_V_per_m2": -10.5, "asymmetry": 0.13, "Vzz_axis": "at 67° to its shortest bond (to N)", "isotope": "14N", "quadrupole_coupling_size_MHz": 5.18, "highest_NQR_line_MHz": 4.05}, "N4": {"Vzz_1e21_V_per_m2": 9.59, "asymmetry": 0.36, "Vzz_axis": "at 18° to its shortest bond (to N)", "isotope": "14N", "quadrupole_coupling_size_MHz": 4.74, "highest_NQR_line_MHz": 3.98}, "H1": {"Vzz_1e21_V_per_m2": 3.77, "asymmetry": 0.11, "isotope": "2H", "quadrupole_coupling_size_MHz": 0.26, "highest_NQR_line_MHz": 0.202}, "H2": {"Vzz_1e21_V_per_m2": 3.75, "asymmetry": 0.13, "isotope": "2H", "quadrupole_coupling_size_MHz": 0.259, "highest_NQR_line_MHz": 0.202}, "H3": {"Vzz_1e21_V_per_m2": 3.61, "asymmetry": 0.12, "isotope": "2H", "quadrupole_coupling_size_MHz": 0.249, "highest_NQR_line_MHz": 0.194}, "H4": {"Vzz_1e21_V_per_m2": 3.35, "asymmetry": 0.14, "isotope": "2H", "quadrupole_coupling_size_MHz": 0.231, "highest_NQR_line_MHz": 0.181}}}, "ground_state": {"method": "r²SCAN+rVV10", "program": "dft", "energy_above_hull_meV_per_atom": 416, "magnetic_order": "none"}, "notes_on_the_results": {"notes": ["By Löwdin's projections, N2's p orbital along the axis of Vzz holds 1.58 electrons, and the two across it 1.09 each on average; N3's p orbital along the axis of Vzz holds 1.55 electrons, and the two across it 1.07 each on average; N4's p orbital along the axis of Vzz holds 0.98 electrons, and the two across it 1.45 each on average. These counts move charge from anions to cations, so they compare only between sites with like neighbours, and to about 0.03 electron. In our tests such counts followed large changes of a gradient, but not always those of about 10%.", "Where the asymmetry is near 1, Vzz's sign and axis say little."]}, "run_times": {"this_property": ["r²SCAN+rVV10 single point with electric field gradients (56 atoms, 96 k-points): 27 s on 16 vCPUs (AMD EPYC).", "r²SCAN+rVV10 single point (56 atoms, 96 k-points): 33 s on 16 vCPUs (AMD EPYC).", "Together these used 16 vCPU-minutes."]}}